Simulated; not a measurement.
{"formula": "AlSiTe", "space_group": "R-3m", "property": "infrared spectrum", "method": {"name": "r²SCAN+rVV10, from the harmonic vibrations at Γ and the Born charges, with the response to a field in r²SCAN", "program": "dft", "known_error": "In our tests of r²SCAN on 200 measured infrared and Raman lines of 41 crystals, half of the frequencies were within 1.6% and nine in ten within 7%, soft ones worst, but no intensity was compared with a measurement."}, "notes": ["By symmetry, the optical modes are 3A1g + 3Eg, seen in Raman spectra alone; and 2A2u + 2Eu, seen in infrared spectra alone.", "Only a few kinds of bond are examined in naming a mode's motion, so it may also stretch others.", "The lines are at their harmonic, transverse frequencies. Stability away from Γ wasn't calculated. Intensities are areas, averaged over directions and for a mole of the formula as it's written. A relative one has the largest as 100, and is null where symmetry forbids the line. Brackets give the direction of the field that is absorbed. Only the main shares of the kinetic energy are given.", "The values leave out spin–orbit coupling.", "The remaining notes are on the crystal's structure and ground state.", "Without spin–orbit coupling, a narrow gap in r²SCAN+rVV10 of a compound of Sb, Te, Hg or Tl can be too wide as well as too narrow."], "values": {"infrared_active_lines": 4, "strongest_line_cm-1": 273, "its_intensity_km_per_mol": 383, "total_intensity_km_per_mol": 455, "highest_polar_longitudinal_frequency_cm-1": 450, "lines": [{"frequency_cm-1": 45, "symmetry": "Eg", "relative_intensity": null, "raman_active": true, "kinetic_energy": "Te 85%, Al 15%"}, {"frequency_cm-1": 85, "symmetry": "A1g", "relative_intensity": null, "raman_active": true, "kinetic_energy": "Te 92%"}, {"frequency_cm-1": 87, "symmetry": "Eu (⊥ c)", "relative_intensity": 0, "raman_active": false, "kinetic_energy": "Si 84%"}, {"frequency_cm-1": 196, "symmetry": "A2u (∥ c)", "relative_intensity": 1, "raman_active": false, "kinetic_energy": "Si 58%, Te 28%"}, {"frequency_cm-1": 273, "symmetry": "Eu (⊥ c)", "relative_intensity": 100, "raman_active": false, "kinetic_energy": "Al 84%, Te 16%"}, {"frequency_cm-1": 275, "symmetry": "Eg", "relative_intensity": null, "raman_active": true, "kinetic_energy": "Al 85%, Te 15%"}, {"frequency_cm-1": 324, "symmetry": "A1g", "relative_intensity": null, "raman_active": true, "kinetic_energy": "Al 54%, Si 39%"}, {"frequency_cm-1": 443, "symmetry": "A2u (∥ c)", "relative_intensity": 18, "raman_active": false, "kinetic_energy": "Al 71%, Si 27%", "motion": "stretches Al–Si"}, {"frequency_cm-1": 449, "symmetry": "Eg", "relative_intensity": null, "raman_active": true, "kinetic_energy": "Si 100%", "motion": "stretches Si–Si"}, {"frequency_cm-1": 487, "symmetry": "A1g", "relative_intensity": null, "raman_active": true, "kinetic_energy": "Si 60%, Al 39%", "motion": "stretches Al–Si"}]}, "structure": {"cell": {"a": 3.993, "c": 35.346}, "sites": [["Al", "6c", 0, 0, 0.2458], ["Si", "6c", 0, 0, 0.177], ["Te", "6c", 0, 0, 0.3842]], "relaxed_in": "r²SCAN+rVV10", "starting_structure": "a calculated one, made by putting other elements into a structure from the Materials Project or the Crystallography Open Database and relaxing it with the learned potential PET-OMat"}, "ground_state": {"method": "r²SCAN+rVV10", "program": "dft", "energy_above_hull_meV_per_atom": 0, "magnetic_order": "none"}, "notes_on_the_results": {"notes": ["The Born charges, as means over directions and each element's atoms, are 1.83 for Al, −0.23 for Si and −1.60 for Te. A line's dipole needn't follow from the mean Born charges, since their principal values run from 1.28 to 2.11 for Al and from −1.99 to −0.84 for Te."]}, "run_times": {"this_property": ["r²SCAN+rVV10 finite-difference Γ-point phonons with their ground state (6 atoms, 98 k-points): 16 s on 16 vCPUs (AMD EPYC).", "r²SCAN DFPT permittivity and Born charges with their ground state (6 atoms, 98 k-points, 392-point k-mesh for the density and further k-points of its own for the field's response): 31 s on 4 vCPUs (Intel Xeon 6975P-C).", "Together these used 6.3 vCPU-minutes."]}}